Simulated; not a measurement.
{"formula": "RhPd4Pt4", "space_group": "I4/mmm", "property": "magnetic moments under pressure", "method": {"name": "r²SCAN, from cells of slightly less and more volume with the shape and atoms relaxed, at 0 K", "program": "dft", "known_error": "In our tests of r²SCAN on three strongly magnetic metals, the net moment's fall with pressure was within 12% of the measured one in two of them, but three times too small in YFe₂, and in 29 crystals whose d ln m/d ln V was 1 or more, another meta-GGA found no magnetic order in half, and typically differed by a factor of two in the rest."}, "notes": ["The values leave out spin–orbit coupling.", "The remaining notes are on the crystal's structure and ground state.", "The magnetic orders were compared without spin–orbit coupling, which is strong on Rh, and can change which is lowest.", "r²SCAN can give a metal moments that are too large, or that the real one lacks, and can choose the wrong order."], "structure": {"cell": {"a": 8.317, "c": 3.908}, "sites": [["Rh", "2a", 0, 0, 0], ["Pd", "8i", 0.3313, 0, 0], ["Pt", "8h", 0.3348, 0.3348, 0]], "relaxed_in": "r²SCAN", "starting_structure": "a calculated one from the Alexandria database"}, "values": {"log_moment_slope_with_log_volume": 2.85, "hydrostatic_bulk_modulus_GPa": 219}, "ground_state": {"method": "r²SCAN", "program": "dft", "energy_above_hull_meV_per_atom": 23, "magnetic_order": "ferromagnetic"}, "notes_on_the_results": {"notes": ["With 2% less and more volume (steps of 0.02 in ln V), and the shape and atoms relaxed, in the same magnetic order, the pressure changes by +4.61 and −4.14 GPa, which is a bulk modulus of 219 GPa. Each 1% of volume changes a by 0.35% and c by 0.30%.", "The integral of the spin density's size, which is 0.57 μB per atom, changes by −6.24% when squeezed and by +5.15% when stretched, so d ln m/d ln V is 2.85. The net moment changes by −0.287 and +0.237 μB per formula unit."]}, "run_times": {"this_property": ["r²SCAN relaxation in a fixed cell, 7 runs (9 atoms, 648 k-points, spin-polarised): from 20 s (1 step) to 44 s (3 steps) on 16 vCPUs (Intel Xeon), summing to 3.1 min."]}}